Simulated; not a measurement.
{"formula": "MgPt6Al", "space_group": "P4/mmm", "property": "plasma frequency and Fermi velocity", "method": {"name": "r²SCAN", "program": "The DFT code and BoltzTraP2 26.3.1", "known_error": "In our tests on 28 metals, its plasma frequencies missed the measured ones by 13% in the median and were mostly too high, most of all in the magnets Fe and FeSn, at 1.7 and 2.6 times the measured."}, "notes": ["BoltzTraP2 interpolated the bands from 1085 irreducible k-points. The sums over the Fermi surface are at 300 K, without spin–orbit coupling. The plasma frequency is Drude's, unscreened. All electrons are taken to have one mean free path λ, which isn't calculated. Correlations that make electrons heavier are left out."], "structure": {"cell": {"a": 3.911, "c": 7.808}, "sites": [["Mg", "1a", 0, 0, 0], ["Pt", "1c", 0.5, 0.5, 0], ["Pt", "1d", 0.5, 0.5, 0.5], ["Pt", "4i", 0, 0.5, 0.2554], ["Al", "1b", 0, 0, 0.5]], "relaxed_in": "r²SCAN", "starting_structure": "a calculated one from the Alexandria database"}, "values": {"plasma_frequency_eV": 5.6, "rms_fermi_velocity_1e5_m_per_s": 4.95, "resistivity_times_mean_free_path_1e-16_ohm_m2": 8.52, "lowest_plasma_frequency_eV": 5.49, "highest_plasma_frequency_eV": 5.66, "resistivity_times_mean_free_path_along_best_axis_1e-16_ohm_m2": 8.29, "resistivity_times_mean_free_path_along_worst_axis_1e-16_ohm_m2": 9.01}, "ground_state": {"method": "r²SCAN", "program": "dft", "energy_above_hull_meV_per_atom": 8, "magnetic_order": "none"}, "notes_on_the_results": {"notes": ["The plasma frequency is 5.66 eV in the ab plane and 5.49 along c, with a root mean square of 5.60. On their own k-mesh, these sums have 0.73 states per eV and atom at the Fermi level.", "The resistivity times λ is 8.29 × 10⁻¹⁶ Ω m² in the ab plane and 9.01 along c, with a harmonic mean of 8.52."]}, "run_times": {"this_property": ["r²SCAN single point with band energies, 2 runs (8 atoms, 384 k-points): 14 s (bands at 72 k-points) and 16 s (bands at 168 k-points) on 4 vCPUs (AMD EPYC).", "r²SCAN single point with band energies, 5 runs (8 atoms, 384 k-points): from 8 s (bands at 405 k-points) to 17 s (bands at 320 k-points) on 16 vCPUs (AMD EPYC), summing to 66 s.", "BoltzTraP2, band interpolation and Boltzmann transport, 4 runs (8 atoms, 8 bands): from 8 s (72 irreducible k-points) to 21 s (1,085 irreducible k-points) on 4 vCPUs (Intel Xeon), summing to 47 s.", "Together these used 23 vCPU-minutes."]}}